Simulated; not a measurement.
{"formula": "RbMnF4·H2O", "space_group": "C2/c", "property": "lattice thermal conductivity", "of": {"temperature_K": 600}, "method": {"name": "the phonons' Boltzmann equation with three-phonon, four-phonon and isotope scattering but none by spins, and wave-like tunnelling between branches, on forces from r²SCAN+U", "program": "The DFT code, phono3py 4.13 and FourPhonon 1.3, with our own scripts for the force constants", "known_error": "In our tests near 300 K, some in PBEsol, crystals that were too anharmonic for this method or had imaginary modes came out at 0.3 to 4 times the measured value."}, "notes": ["The crystal is taken as perfectly ordered, and any mixing of its elements on one kind of site, as in a solid solution, would usually lower the conductivity, and greatly if their masses differ widely.", "The forces are those of the ferrimagnetic state that was calculated, at 0 K. Heat that the spins carry is left out, and so is their scattering of phonons. That scattering would lower the lattice's part, above all where the spins are disordered. In our test at 300 K, MnF₂, MnO and MnTe, and NiO and Fe₂O₃ with a U, came out at 0.7 to 1.4 times their measured conductivities, but Cr₂O₃ at 3.4 times.", "An element's sites are numbered in the order in which the structure lists them.", "Wavevectors q are in the reciprocal axes of the conventional cell.", "The remaining notes are on the crystal's structure and ground state.", "In our tests on five chlorides and bromides, the gap in r²SCAN with a U was up to 1.5 eV too narrow. We have tested no fluoride, whose gap may be several eV too narrow.", "r²SCAN+U can choose the wrong magnetic order, or give one to a crystal that really has none."], "caution": "Some of these results are doubtful; see the notes after them.", "structure": {"cell": {"a": 13.771, "b": 6.502, "c": 10.484, "beta": 103.27}, "sites": [["Rb", "8f", 0.0787, 0.2409, 0.4355], ["Mn", "4c", 0.25, 0.25, 0], ["Mn", "4e", 0, 0.7459, 0.25], ["O", "8f", 0.2365, 0.3232, 0.198], ["H", "8f", 0.1819, 0.4174, 0.2008], ["H", "8f", 0.2039, 0.1127, 0.7486], ["F", "8f", 0.0701, 0.4578, 0.6853], ["F", "8f", 0.073, 0.0518, 0.6899], ["F", "8f", 0.1046, 0.2457, 0.9383], ["F", "8f", 0.2503, 0.0216, 0.5381]], "relaxed_in": "r²SCAN+U (U = 1.7 eV on Mn)", "starting_structure": "a calculated one from the Materials Project"}, "values": {"conductivity_W_per_m_K": null}, "ground_state": {"method": "r²SCAN+U", "program": "dft", "energy_above_hull_meV_per_atom": 0, "magnetic_order": "ferrimagnetic"}, "notes_on_the_results": {"notes": ["The conductivity isn't settled, since at 600 K the calculated widths of its phonons are on average 34.5% of their frequencies, counting none as over 100%, and we trust this perturbation theory only up to 8%. Without four-phonon scattering, whose calculated rates are unsure once they are so high, the mean width would be 9.7%. The fitted force constants give no imaginary phonon.", "The solution itself came to 1.21 W/(m K), as a mean over directions. That and the figures below may be far off, and count as no values. In our tests, crystals that were too anharmonic mostly came out at 0.4 to 0.9 times their measured conductivities, but CuI at 4 times. The force constants were fitted to the forces in 70 randomly displaced supercells, with Born charges found by perturbation theory with PBEsol+U, on the crystal as relaxed in that, with a U of 3.9 eV on Mn.", "By direction, the solution came to 1.74 W/(m K) along a, 1.05 along b and 0.69 along c, and its principal values are 0.66, 1.05 and 1.91. The lowest lies 9° from c.", "The heat capacity is 2.78 MJ/(m³ K). In displacements as large as classical thermal motion's, the cubic forces are 30% of the harmonic ones. The strongest bonds set that figure, which says little of a loosely held atom. Over all the modes, most of which carry little heat, the phonons' widths are on average 34.5% of their frequencies, and would be 9.7% without four-phonon scattering. Four-phonon collisions make 48% of the scattering of those that carry the heat.", "Half of the heat is carried by phonons below 37 cm⁻¹, and nine tenths below 224, in a spectrum that reaches 3638 and whose widest gap runs from 1633 to 3522. Half is carried by free paths of over 1.6 nm, in modes that hold 0.52% of the heat capacity. Half is carried by phonons that are faster than 1.7 km/s, and half by those that live longer than 0.97 ps. These medians follow whichever modes still carry the heat, so more scattering can raise them. Those figures are of the mean over directions. In the worst one, half of the heat is carried by modes that hold 0.21% of the heat capacity, and the carriers' velocities have a median component that way of 1.3 km/s, and their lifetimes a median of 1.2 ps. In the best, those are 0.35%, 1.4 km/s and 0.95 ps.", "By frequency, in steps of 50 cm⁻¹ from zero, the shares of the heat are 67, 12, 7, 3, 2 and 4%, with 5% above 300. By branch, counted from the lowest at each wavevector, the first 6 carry 25, 21, 11, 3, 10 and 1%, and the other 102 together 30%.", "These are the 8 modes with the largest shares of the heat on this mesh of 126 wavevectors, each with its number of equivalent wavevectors, its frequency, speed and lifetime, and their joint share: branch 5 at q = (0, 0, 1/3), ×2, 38 cm⁻¹, 3.5 km/s, 1.9 ps, 7.1%; branch 1 at q = (1/3, 0, 0), ×2, 16 cm⁻¹, 1.8 km/s, 6.9 ps, 4.8%; branch 2 at q = (1/3, 1/7, 0), ×4, 23 cm⁻¹, 2.0 km/s, 2.9 ps, 4.3%; branch 2 at q = (0, 1/7, 1/3), ×4, 28 cm⁻¹, 1.9 km/s, 2.0 ps, 3.4%; branch 3 at q = (1/3, 0, 0), ×2, 37 cm⁻¹, 3.6 km/s, 1.1 ps, 3.2%; branch 2 at q = (0, 0, 1/3), ×2, 21 cm⁻¹, 1.9 km/s, 2.3 ps, 2.7%; branch 1 at q = (1/3, 1/7, 0), ×4, 17 cm⁻¹, 1.8 km/s, 2.1 ps, 2.4%; branch 1 at q = (1/3, 0, −1/3), ×2, 23 cm⁻¹, 1.8 km/s, 2.6 ps, 2.3%. The modes nearest Γ also stand for the longer waves that the mesh misses, so their shares, and those of the lowest frequencies, depend on the mesh. The four-phonon rates are sampled at random, so the lifetime and share of a mode that is scattered mostly that way can be far off.", "It would be 40% higher without four-phonon scattering, the same with one isotope of each element, and the same by relaxation times, which treat every collision as resisting the flow. Tunnelling between modes gives 91% of it, or 1.1 W/(m K), which is left out of the shares of the heat above. In grains of 100 nm, whose walls scatter every phonon, it is 1.21 W/(m K), or 100% as much. That includes 1.1 W/(m K) of tunnelling, which was calculated again with the walls' scattering added to the modes' widths. Of the heat in those grains, tunnelling aside, half is carried below 37 cm⁻¹ and nine tenths below 230, and the lowest three branches carry 56%. With tunnelling, the conductivity within such a grain is 1.73 W/(m K) along a, 1.05 along b and 0.69 along c. Tunnelling isn't calculated again for the mean values without four-phonon scattering and with one isotope of each element, but is held at 1.1 W/(m K).", "By the fitted force constants, the lowest optical mode at Γ is 44 cm⁻¹, with 50% of its kinetic energy on Rb and 42% on F (18% on F3 and 11% on F4); and the lowest mode of the waves that double the cell, at q = (0, 0, 1/2), is 27 cm⁻¹, moving the atoms mostly along b, with 42% of its kinetic energy on Rb, 33% on F (10% on F1) and 18% on Mn (10% on Mn1). Under 40 cm⁻¹ the fit can be off by tens of cm⁻¹, and can hide a weak instability. A mode can be low because its atoms are heavy, so these shares needn't show which atom is held most loosely.", "At 600 K its phonons are strongly damped. Heat then also shifts their frequencies, which is left out, and can change the value by a third or more. The widths and the four-phonon share may be too high, and the conductivity too low, since the crystal has stiff bonds, with phonons up to 3638 cm⁻¹, and where such bonds swing, as in a molecular ion, this method can overstate four-phonon scattering. Hydrogen's zero-point motion is large, and its effect on the force constants is left out. In our test, r²SCAN gave LiH 1.5 times its measured conductivity, and NaH 3 times a pressed pellet's.", "A separate calculation of its harmonic spectrum, by frozen waves, found no imaginary mode at its own wavevectors.", "The remaining notes are on the crystal's structure and ground state.", "Its opposed Mn moments are equal, as in an antiferromagnet, and it counts as ferrimagnetic only because no symmetry relates their sites."]}, "run_times": {"this_property": ["Drawing of randomly displaced supercells: 5 s on 4 vCPUs (AMD EPYC).", "r²SCAN+U single point, 74 runs (spin-polarised): from 11 s (108 atoms, 2 k-points) to 1.7 min (180 atoms, 4 k-points) on 16 vCPUs, summing to 51 min.", "PBEsol+U single point, 2 runs (36 atoms, 24 k-points, spin-polarised): 23 to 25 s each on 4 vCPUs (AMD EPYC).", "PBEsol+U single point (36 atoms, 100 k-points, spin-polarised): 21 s on 16 vCPUs (AMD EPYC).", "PBEsol+U search for the lowest filling of the orbitals (36 atoms, 9 k-points, spin-polarised, light settings): 19 s on 4 vCPUs (AMD EPYC).", "PBEsol+U relaxation (36 atoms, 24 k-points, spin-polarised, 11 steps): 32 s on 16 vCPUs (AMD EPYC).", "PBEsol+U single point with band energies, 2 runs (36 atoms, 100 k-points, spin-polarised): 32 s (bands at 34 k-points) and 39 s (bands at 51 k-points) on 16 vCPUs (AMD EPYC).", "PBEsol+U DFPT permittivity and Born charges with their ground state (36 atoms, 30 k-points, further k-points of its own for the field's response, spin-polarised): 49 s on 16 vCPUs (AMD EPYC).", "phono3py and FourPhonon, phonon Boltzmann transport with three-phonon scattering and randomly sampled four-phonon processes, after a fit of force constants to given forces (36 atoms, 126 three-phonon q-points): 11 min on 16 vCPUs (AMD EPYC).", "Together these used 17 vCPU-hours."]}}